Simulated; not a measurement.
{"defect": "Zr in place of Si", "place": "1.1 Å into the amorphous SiO₂ from interface 1, orthorhombic Hf₀.₅Zr₀.₅O₂(100) under amorphous SiO₂", "stack": "orthorhombic Hf₀.₅Zr₀.₅O₂(100) on amorphous SiO₂", "series": ["Zr on the Si site of amorphous SiO₂ in a stack of orthorhombic Hf₀.₅Zr₀.₅O₂(100) on amorphous SiO₂, by its depth at interface 1, orthorhombic Hf₀.₅Zr₀.₅O₂(100) under amorphous SiO₂"], "model": "The clean cell has 261 atoms and is 11.3 × 11.3 Å in the plane. It repeats 13 Å of orthorhombic Hf₀.₅Zr₀.₅O₂ and 13 Å of amorphous SiO₂, with no vacuum. The periodic stack has 13 Å of orthorhombic Hf₀.₅Zr₀.₅O₂(100), at its own lattice, and 13 Å of amorphous SiO₂, with two abrupt interfaces and no hydrogen. The crystal's longest axis is normal to the interfaces, so it is polarised along them, and not across them. The glass was melted and quenched between the crystal's faces, with springs to keep the crystal whole, on the learned potential NEP89, and then annealed on the learned potential PET-MAD, while a restraint kept the layers from polarising along the normal. This one was chosen from 8 that r²SCAN relaxed, by their energies, gaps, built-in fields and odd coordinations. It was made with Hf, of which Zr then replaced half, in an ordered pattern. r²SCAN aged it by keeping whichever of 252 local disturbances lowered it, and relaxed its atoms and its period. It is one model of many possible local structures.", "method": "Plane-wave PAW DFT in our DFT code, with waves that fade out about a cutoff of 510 eV and end at 561, the one k-point (¼, ¼, ¼) and 0.01 eV of Gaussian smearing. The meta-GGA r²SCAN and the screened hybrid HSE06 each relaxed all the atoms, at a fixed lattice. The learned potential PET-MAD, which knows no charge, relaxed 48 starts near this site and proposed 16 forms. Rough neutral single points, and then the relaxed states' orbitals, suggested which charges could be stable with the Fermi level between about -0.5 and 6.9 eV on HSE06's scale below. No charge past ±4 was tried, nor past ±2 in a cell that differs from the clean one only by an O atom or an added H. r²SCAN relaxed the likeliest forms, and some that were built by rule, with the charge +4, +3, +2, +1, 0, −1 or −2. In each charge that it held, it also relaxed any new form among the lowest two that another learned potential found from those forms and 32 or more distortions. That search had two rounds, whose starts and forms are counted together, repeats included. The second had more and other distortions, and handed up to twice as many forms to r²SCAN. HSE06 relaxed the lowest of them and further starts, with the charge +2, +1, 0, −1 or −2. Each charge's lowest state was then solved again, in every functional, with a free spin and a search for lower electronic states. A charge counts only if it stays at the defect. Its periodic images are removed by this study's own solution of Komsa and Pasquarello's model, with a Gaussian charge and a fitted dipole between layers of calculated permittivity, lined up at the far atoms. As a check, HSE06 relaxed each state again in a cell of twice the area, without that search. A layer's band edges are calculated apart, in the same functional on a k-mesh, and lined up by the potential at its inner atoms. They are the bulk material's, and lack a thin layer's confinement, though a monolayer's are those of the lone sheet. A crystal's have r²SCAN's shift from spin–orbit coupling, which nothing else has, and a glass's lie in the tails of its bands. No energy has vibrations or temperature.", "known_errors": "Against 10 measured levels of dangling bonds at Si and SiC under SiO₂, HSE06 was 0.58 eV off on average (28% of the gap). That failed our check, as it did no better between like cases than predicting no change. On Si its +1/0 levels were on average 0.31 eV too low (28%), and its 0/−1 levels 0.13 eV too high (12%). On SiC those of a C adatom over a second-layer C, which may not be the measured centre, were 2.01 eV too high (62%). Against 46 measured levels of main-group defects in bulk crystals, placed in the middle of such stacks' channels, HSE06 gave a value for 43, and was 0.13 eV off on average (7% of the gap). That missed our marks, but beat predicting no change between like cases. Against 24 measured levels of transition metals placed likewise, HSE06 was 0.18 eV off on average (13% of the gap). That passed our check. Against 9 measured levels in insulators, which are less surely assigned, HSE06 gave a value for 7, and was 0.54 eV off on average (8% of the insulator's calculated gap), mostly too low. That missed our marks, but beat predicting no change between like cases. Against 36 measured valence offsets at insulators, HSE06 was 0.73 eV off on average (36% of their size), mostly too low. That missed our marks, but beat predicting no change between like cases. HSE06's isotropic hyperfine couplings were a median of 22% from 9 measured ones. That missed our marks, but beat predicting no change between like cases. A 4×4 k-mesh moved r²SCAN's formation energies of seven defects by up to 0.03 eV (about 1%) in a stack on Si that is 12 Å wide, and a Si vacancy's by 0.18 eV (about 5%) in one of 11 Å. The search for forms had one round unless the method says two, and it can miss a lower one, above all in a glass. After one round, a harder search put some charge over 0.1 eV lower in r²SCAN in 18 of 70 random defects, by 0.55 eV on average (19% of those formation energies) and up to 1.3. After two, a third round did so in 8 of 50 others, by 0.47 eV on average (23% of those formation energies) and up to 1.0. A state with fewer than two unpaired electrons had our DFT code's light search for lower electronic states, and its standard one lowered none of 180 such states. In 139 defects, VASP's r²SCAN levels on the same structures differed by 0.02 eV on average (0.8% of the first layer's HSE06 gap).", "notes": ["In HSE06's charge +2 the stack's own anions have bonded to each other (O94–O147), which takes two holes. A level that makes such a bond may be the stack's own, and the search reaches it beside only some defects.", "The defect may have further levels in its own layer's wider gap, since a charge whose orbital lies in the bands of orthorhombic Hf₀.₅Zr₀.₅O₂ can't be kept on it here.", "At a level outside the gap of orthorhombic Hf₀.₅Zr₀.₅O₂, one of the two charges would in time give its carrier to those bands. It stays at the defect here, since this thin cell's gap is wider or its own atoms hold it."], "conventions": "Edges, levels and orbitals count from each functional's own valence edge of orthorhombic Hf₀.₅Zr₀.₅O₂, where that layer comes nearest to the defect. A formation energy has the Fermi level there, and exchanges atoms with hcp Zr and Si. A solid element has its r²SCAN structure, a dense k-mesh, and no spin unless it's Cr, Mn, Fe, Co or Ni. A hybrid's energy for a metal is a doubtful zero, as the program often warned there of an unstable state, and its search lowered Co and Ni by 0.1 to 0.3 eV an atom. Atoms keep their numbers in the clean stack. The near atoms' places count from the defect's centre, with z across the layers. Each is at its periodic image nearest that, so a bond may cross the cell's edge. An IAO charge is an atom's charge in our DFT code's intrinsic atomic orbitals. A distortion includes any shift of whole layers against each other, which so small a cell can exaggerate.", "the_site_in_the_clean_stack_in_HSE06": {"atoms": [{"atom": "Si187", "bonds_angstrom": ["O 1.579", "O 1.618", "O 1.647", "O 1.678"], "bond_angles_degrees": [96.2, 96.7, 101.2, 109.5, 118.6, 126.3], "iao_charge": 1.73}]}, "band_edges_eV": {"HSE06": {"orthorhombic Hf₀.₅Zr₀.₅O₂": {"valence": 0.0, "conduction": 5.57}, "amorphous SiO₂": {"valence": -0.54, "conduction": 6.93}}, "HISS": {"orthorhombic Hf₀.₅Zr₀.₅O₂": {"valence": 0.0, "conduction": 6.44}, "amorphous SiO₂": {"valence": -0.58, "conduction": 7.96}}, "TASK": {"orthorhombic Hf₀.₅Zr₀.₅O₂": {"valence": 0.0, "conduction": 5.2}, "amorphous SiO₂": {"valence": -0.53, "conduction": 7.97}}, "r²SCAN": {"orthorhombic Hf₀.₅Zr₀.₅O₂": {"valence": 0.0, "conduction": 4.45}, "amorphous SiO₂": {"valence": -0.44, "conduction": 5.92}}, "G₀W₀ from HSE06, in the bulk crystal, on HSE06's scale, with no like correction to the defect's levels": {"known_error": "G₀W₀'s edges aren't shown to be better than the hybrids'. It has no vertex terms or vibrations, its gap of Si is 1.41 eV, or 26% over the 1.12 measured at room temperature, and a start from r²SCAN made seven crystals' gaps 6 to 15% narrower.", "orthorhombic Hf₀.₅Zr₀.₅O₂": {"valence": -0.77, "conduction": 5.62}}}, "lowest held charges as the Fermi level rises through the gap of orthorhombic Hf₀.₅Zr₀.₅O₂": {"HSE06": ["+2", "0"], "HISS": ["+2", "0", "−1"], "TASK": ["+2", "0", "−1"], "r²SCAN": ["+2", "0"]}, "charge_transition_levels": [{"charges": "+2/+1", "eV": {"HSE06": 1.88, "HISS": 2.41, "TASK": 0.92, "r²SCAN": 0.87}, "against orthorhombic Hf₀.₅Zr₀.₅O₂": {"in the gap": ["HSE06", "HISS", "TASK", "r²SCAN"]}, "in_HSE06": {"both_charges_can_be_the_lowest": false, "mass_weighted_distortion_angstrom_root_u": 5.2, "note": "The two charges differ in their bonds, so the distortion and any relaxation energy include that rebonding, which may have a barrier.", "from the edges of orthorhombic Hf₀.₅Zr₀.₅O₂, eV": {"over_valence": 1.88, "under_conduction": 3.69}, "from the edges of amorphous SiO₂, eV": {"over_valence": 2.42, "under_conduction": 5.06}, "at the fixed atoms of charge +2": {"vertical_level_eV": 5.42, "relaxation_energy_eV": 3.55}, "eV in a cell of twice the area": 1.82}}, {"charges": "+2/0", "eV": {"HSE06": 1.3, "HISS": 1.85, "TASK": 0.5, "r²SCAN": 0.5}, "against orthorhombic Hf₀.₅Zr₀.₅O₂": {"in the gap": ["HSE06", "HISS", "TASK", "r²SCAN"]}, "in_HSE06": {"both_charges_can_be_the_lowest": true, "mass_weighted_distortion_angstrom_root_u": 12.3, "note": "The two charges differ in their bonds, so the distortion and any relaxation energy include that rebonding, which may have a barrier.", "from the edges of orthorhombic Hf₀.₅Zr₀.₅O₂, eV": {"over_valence": 1.3, "under_conduction": 4.26}, "from the edges of amorphous SiO₂, eV": {"over_valence": 1.84, "under_conduction": 5.63}, "eV in a cell of twice the area": 1.28}}, {"charges": "+1/0", "eV": {"HSE06": 0.73, "HISS": 1.29, "TASK": 0.09, "r²SCAN": 0.13}, "against orthorhombic Hf₀.₅Zr₀.₅O₂": {"in the gap": ["HSE06", "HISS", "TASK", "r²SCAN"]}, "in_HSE06": {"both_charges_can_be_the_lowest": false, "mass_weighted_distortion_angstrom_root_u": 9.3, "note": "The two charges differ in their bonds, so the distortion and any relaxation energy include that rebonding, which may have a barrier.", "from the edges of orthorhombic Hf₀.₅Zr₀.₅O₂, eV": {"over_valence": 0.73, "under_conduction": 4.84}, "from the edges of amorphous SiO₂, eV": {"over_valence": 1.27, "under_conduction": 6.2}, "at the fixed atoms of charge +1": {"vertical_level_eV": 3.13, "relaxation_energy_eV": 2.4}, "eV in a cell of twice the area": 0.75}}, {"charges": "0/−1", "eV": {"HSE06": 5.6, "HISS": 6.24, "TASK": 5.06, "r²SCAN": 4.71}, "against orthorhombic Hf₀.₅Zr₀.₅O₂": {"over the conduction edge": ["HSE06", "r²SCAN"], "in the gap": ["HISS", "TASK"]}, "in_HSE06": {"both_charges_can_be_the_lowest": true, "from the edges of orthorhombic Hf₀.₅Zr₀.₅O₂, eV": {"over_valence": 5.6, "under_conduction": -0.04}, "from the edges of amorphous SiO₂, eV": {"over_valence": 6.14, "under_conduction": 1.33}, "at the fixed atoms of charge −1": {"vertical_level_eV": 4.32, "relaxation_energy_eV": 1.28}, "eV in a cell of twice the area": 5.64}}], "U = E(q+1) + E(q−1) − 2E(q), in eV, by q": {"+1": {"HSE06": -1.15, "HISS": -1.12, "TASK": -0.83, "r²SCAN": -0.74}, "0": {"HSE06": 4.87, "HISS": 4.95, "TASK": 4.97, "r²SCAN": 4.58}}, "charge_states": [{"charge": "+2", "formation_energy_eV": {"HSE06": -3.76, "HISS": -4.85, "r²SCAN": -2.28}, "in_HSE06": {"net_spin_moment_mu_B": 0, "atoms": [{"atom": "Zr262", "bonds_angstrom": {"O199": 1.803, "O205": 1.921, "O239": 2.026, "O132": 2.312}, "bond_angles_degrees": [72.4, 82.2, 88.2, 94.2, 103.4, 161.0], "iao_charge": 1.66}], "new_bonds_angstrom": {"Hf49–O250": 2.35, "O94–O147": 1.45, "O132–Zr262": 2.31, "O199–Zr262": 1.8, "O205–Zr262": 1.92, "O239–Zr262": 2.03}, "largest_move_of_a_host_atom_angstrom": {"within 5 Å": 0.8, "beyond": 0.26}, "localised_orbitals": [{"eV": 4.97, "spin": "both", "filling": 0.0, "share_on_the_near_atoms": 0.89, "largest_shares": {"Zr262": 0.61}}, {"eV": 5.4, "spin": "both", "filling": 0.0, "share_on_the_near_atoms": 0.44, "largest_shares": {"Zr262": 0.26, "Zr44": 0.12, "Zr33": 0.05, "Zr41": 0.04}}, {"eV": 5.43, "spin": "both", "filling": 0.0, "share_on_the_near_atoms": 0.43, "largest_shares": {"Zr262": 0.27, "Zr44": 0.18, "Zr33": 0.07}}], "included_correction_for_periodic_images_eV": 0.3, "near_atoms_angstrom": {"Zr262": [-0.05, 0.71, 0.23], "O239": [0.42, -1.26, 0.33], "O205": [-1.39, 0.47, -1.12], "O199": [1.46, 0.96, -0.72], "Si165": [1.71, -2.18, -0.01], "O147": [0.43, -0.88, -2.71], "O132": [-0.56, 2.8, -0.63], "Zr43": [-1.64, -0.99, -2.55], "O190": [2.66, -1.58, -1.21], "Hf47": [2.37, 0.15, -2.38], "O138": [-3.36, -0.08, 1.16], "O196": [-2.96, -1.65, -1.17], "O130": [1.18, 1.62, -3.2], "Hf49": [-2.57, 2.21, -1.72], "O229": [-3.12, 2.32, 0.22], "Si159": [-3.7, -1.4, 0.32], "O237": [-3.06, -2.65, 1.12]}}, "change of HSE06's formation energy in a cell of twice the area, eV": 0.04, "higher_forms_without_the_electronic_search": {"r²SCAN": [{"eV_higher": 0.21, "net_spin_moment_mu_B": 0, "new_bonds_angstrom": {"Hf49–O106": 2.51, "Hf49–O250": 2.48, "O132–Zr262": 2.22, "O138–Zr262": 2.51, "O147–Si165": 1.66, "O199–O239": 1.48, "O199–Zr262": 1.96, "O205–Zr262": 1.94, "O229–Zr262": 2.25, "O239–Zr262": 1.96}, "broken_bonds_angstrom": {"Hf47–O199": 3.77, "Si165–O239": 3.43}}, {"eV_higher": 0.4, "net_spin_moment_mu_B": 0, "new_bonds_angstrom": {"Zr43–O239": 2.12, "Hf47–O239": 2.14, "Hf49–O250": 2.35, "O130–O147": 1.49, "O132–Zr262": 2.39, "O147–Zr262": 2.09, "Si165–O199": 1.64, "O199–Zr262": 2.0, "O205–Zr262": 1.91, "O239–Zr262": 2.02}, "broken_bonds_angstrom": {"Hf38–O130": 2.93, "Zr43–O147": 4.27, "Hf47–O199": 3.51, "Si165–O239": 2.91}}, {"eV_higher": 0.45, "net_spin_moment_mu_B": 0, "new_bonds_angstrom": {"Hf49–O250": 2.42, "O132–Zr262": 2.06, "O147–O239": 1.5, "O199–Zr262": 1.82, "O205–Zr262": 1.89, "O239–Zr262": 2.64}}, {"eV_higher": 0.54, "net_spin_moment_mu_B": 0, "new_bonds_angstrom": {"Hf48–O147": 2.14, "Hf49–O250": 2.35, "O128–O147": 1.5, "O132–Zr262": 2.38, "O199–Zr262": 1.82, "O205–Zr262": 1.93, "O239–Zr262": 2.03}, "broken_bonds_angstrom": {"Hf47–O147": 3.75}}]}}, {"charge": "+1", "formation_energy_eV": {"HSE06": -1.88, "HISS": -2.44, "r²SCAN": -1.41}, "in_HSE06": {"net_spin_moment_mu_B": 1, "atoms": [{"atom": "Zr262", "bonds_angstrom": {"O199": 1.804, "O205": 1.919, "O239": 2.031, "O132": 2.338}, "bond_angles_degrees": [71.7, 81.1, 89.1, 99.5, 106.2, 164.1], "iao_charge": 1.66}, {"atom": "O147", "bonds_angstrom": {"Zr43": 2.065, "Hf47": 2.177}, "bond_angles_degrees": [140.2], "iao_charge": -0.52, "iao_charge_in_the_clean_stack": -0.86}], "new_bonds_angstrom": {"Hf49–O250": 2.39, "O132–Zr262": 2.34, "O199–Zr262": 1.8, "O205–Zr262": 1.92, "O239–Zr262": 2.03}, "largest_move_of_a_host_atom_angstrom": {"within 5 Å": 0.41, "beyond": 0.2}, "hirshfeld_spins": {"O147": 0.69, "O94": 0.19}, "hyperfine_couplings_MHz": [{"atom": "O147", "isotope": "O-17", "isotropic": -47.3, "principal_values": [-284.8, 70.8, 72.0]}, {"atom": "O94", "isotope": "O-17", "isotropic": -44.6, "principal_values": [-113.1, -10.7, -9.9]}, {"atom": "O239", "isotope": "O-17", "isotropic": -12.1, "principal_values": [-35.4, -0.6, -0.3]}, {"atom": "O199", "isotope": "O-17", "isotropic": -1.2, "principal_values": [-6.3, 1.3, 1.4]}], "localised_orbitals": [{"eV": 2.79, "spin": "down", "filling": 0.0, "share_on_the_near_atoms": 0.76, "largest_shares": {"O147": 0.62, "O94": 0.17}}, {"eV": 5.07, "spin": "up", "filling": 0.0, "share_on_the_near_atoms": 0.91, "largest_shares": {"Zr262": 0.66}}, {"eV": 5.08, "spin": "down", "filling": 0.0, "share_on_the_near_atoms": 0.91, "largest_shares": {"Zr262": 0.66}}], "included_correction_for_periodic_images_eV": 0.14, "near_atoms_angstrom": {"Zr262": [-0.06, 0.69, 0.2], "O239": [0.52, -1.25, 0.4], "O205": [-1.38, 0.48, -1.18], "O199": [1.5, 1.03, -0.65], "O147": [0.52, -1.08, -2.16], "Si165": [1.79, -2.19, 0.01], "O132": [-0.56, 2.8, -0.66], "Zr43": [-1.49, -0.98, -2.64], "Hf47": [2.34, 0.11, -2.3], "O190": [2.82, -1.6, -1.11], "O138": [-3.3, -0.04, 1.11], "O196": [-2.89, -1.62, -1.23], "O130": [1.13, 1.55, -3.16], "Hf49": [-2.56, 2.21, -1.78], "Si159": [-3.62, -1.36, 0.25], "O229": [-3.1, 2.36, 0.18], "O237": [-3.0, -2.61, 1.08]}}, "change of HSE06's formation energy in a cell of twice the area, eV": -0.02}, {"charge": "0", "formation_energy_eV": {"HSE06": -1.16, "HISS": -1.15, "r²SCAN": -1.28}, "in_HSE06": {"net_spin_moment_mu_B": 0, "atoms": [{"atom": "Zr262", "bonds_angstrom": {"O199": 1.832, "O205": 1.986, "O239": 1.996, "O147": 2.041}, "bond_angles_degrees": [76.9, 80.9, 83.6, 103.6, 110.8, 136.2], "iao_charge": 1.6}], "new_bonds_angstrom": {"O147–Zr262": 2.04, "O199–Zr262": 1.83, "O205–Zr262": 1.99, "O239–Zr262": 2.0}, "largest_move_of_a_host_atom_angstrom": {"within 5 Å": 0.41, "beyond": 0.16}, "included_correction_for_periodic_images_eV": -0.01, "near_atoms_angstrom": {"Zr262": [0.0, 0.0, 0.0], "O199": [1.49, 0.96, -0.47], "O205": [-1.54, 0.48, -1.16], "O239": [0.75, -1.68, 0.78], "O147": [0.39, -1.01, -1.73], "Hf47": [2.23, 0.09, -2.19], "O132": [-0.71, 2.92, -0.91], "Si165": [2.02, -2.41, 0.11], "Zr43": [-1.45, -0.96, -2.65], "O138": [-3.3, 0.01, 1.07], "O190": [2.86, -1.66, -1.08], "O196": [-2.89, -1.63, -1.25], "O130": [1.05, 1.51, -3.09], "Hf49": [-2.61, 2.14, -1.79], "Si159": [-3.63, -1.32, 0.22], "O229": [-3.21, 2.45, 0.11], "O237": [-3.0, -2.55, 1.08]}}, "change of HSE06's formation energy in a cell of twice the area, eV": 0.0}, {"charge": "−1", "formation_energy_eV": {"HSE06": 4.45, "HISS": 5.09, "r²SCAN": 3.43}, "in_HSE06": {"net_spin_moment_mu_B": 1, "atoms": [{"atom": "Zr262", "bonds_angstrom": {"O199": 1.861, "O239": 2.002, "O205": 2.015, "O147": 2.563}, "bond_angles_degrees": [68.5, 70.7, 73.6, 99.8, 101.9, 125.3], "iao_charge": 1.21}], "new_bonds_angstrom": {"O147–Zr262": 2.56, "O199–Zr262": 1.86, "O205–Zr262": 2.01, "O239–Zr262": 2.0}, "largest_move_of_a_host_atom_angstrom": {"within 5 Å": 0.36, "beyond": 0.15}, "hirshfeld_spins": {"Zr262": 0.78}, "hyperfine_couplings_MHz": [{"atom": "Zr262", "isotope": "Zr-91", "isotropic": -646.7, "principal_values": [-686.5, -629.0, -624.7]}, {"atom": "O147", "isotope": "O-17", "isotropic": -36.2, "principal_values": [-45.4, -31.7, -31.6]}, {"atom": "O218", "isotope": "O-17", "isotropic": -23.7, "principal_values": [-26.8, -22.3, -22.1]}, {"atom": "Si164", "isotope": "Si-29", "isotropic": -1.9, "principal_values": [-2.5, -1.7, -1.7]}], "localised_orbitals": [{"eV": 5.07, "spin": "up", "filling": 1.0, "share_on_the_near_atoms": 0.91, "largest_shares": {"Zr262": 0.68}}], "included_correction_for_periodic_images_eV": 0.0, "near_atoms_angstrom": {"Zr262": [-0.05, 0.13, 0.28], "O199": [1.44, 0.95, -0.48], "O205": [-1.46, 0.46, -1.12], "O239": [0.73, -1.65, 0.74], "O147": [0.46, -1.16, -1.88], "Hf47": [2.15, 0.05, -2.14], "Zr43": [-1.35, -1.01, -2.6], "Si165": [2.0, -2.38, 0.09], "O132": [-0.76, 2.96, -0.98], "O138": [-3.32, 0.02, 1.06], "O190": [2.9, -1.67, -1.09], "O196": [-2.88, -1.63, -1.25], "O130": [1.05, 1.5, -3.11], "Hf49": [-2.59, 2.04, -1.82], "Si159": [-3.63, -1.31, 0.21], "O229": [-3.23, 2.45, 0.06], "O237": [-3.01, -2.53, 1.09]}}, "change of HSE06's formation energy in a cell of twice the area, eV": 0.03}], "to_add_to_HSE06's_formation_energies_eV": {"with Si from amorphous SiO₂ that is in equilibrium with the element O": -8.58}, "charges_tried_and_not_held": {"HSE06": {"−2": "an electron lay in the stack's own empty states, wholly or in part"}, "r²SCAN": {"+4": "a hole lay in the stack's own filled states, wholly or in part", "+3": "the charge or a change of bonds went elsewhere in the stack", "−2": "an electron lay in the stack's own empty states, wholly or in part"}}, "agreement_of_the_functionals": {"formation_energies_of_one_sign": "4 of 4"}, "run_times": ["r²SCAN relaxation in our DFT code, 21 runs (261 atoms): 148 to 1,057 s each on 16 vCPUs (AMD EPYC, AMD EPYC 9755, Intel Xeon, Intel Xeon 6975P-C, Intel Xeon Platinum 8375C).", "search of the defect's forms with the learned potential PET-MAD, 2 runs (261 atoms): 210 to 288 s each on 16 vCPUs (Intel Xeon).", "r²SCAN single point with a search for lower states in our DFT code, 5 runs (261 atoms): 239 to 883 s each on 16 vCPUs (AMD EPYC, Intel Xeon, Intel Xeon Platinum 8375C).", "r²SCAN rough single points on the proposed forms in our DFT code, 3 runs (261 atoms): 186 to 266 s each on 16 vCPUs (AMD EPYC 9755, Intel Xeon).", "relaxations with a learned potential, and not DFT, 8 runs (261 atoms): 8 to 21 s each on one shared H100.", "HSE06 relaxation in our DFT code, 4 runs (261 atoms): 552 to 5,181 s each on 16 vCPUs (AMD EPYC, Intel Xeon).", "HSE06 single point with a search for lower states in our DFT code (261 atoms): 51 s on one H200.", "HSE06 relaxation in our DFT code, 2 runs (261 atoms): 915 to 1,252 s each on 32 vCPUs (AMD EPYC, Intel Xeon).", "HSE06 relaxation in our DFT code, 5 runs (261 to 522 atoms): 38 to 136 s each on one H100.", "HSE06 single point with a search for lower states in our DFT code, 7 runs (261 atoms): 54 to 124 s each on one H100.", "HISS single point with a search for lower states in our DFT code, 5 runs (261 atoms): 70 to 113 s each on one H100.", "TASK single point with a search for lower states in our DFT code, 4 runs (261 atoms): 17 to 26 s each on one H100.", "TASK single point with a search for lower states in our DFT code (261 atoms): 261 s on 16 vCPUs (AMD EPYC).", "r²SCAN relaxation in our DFT code (261 atoms): 19 s on one H100.", "HSE06 relaxation in our DFT code (522 atoms): 51 s on one H200."]}